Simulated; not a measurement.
{"formula": "Sr2AsI", "space_group": "R-3m", "property": "orbital make-up of the electronic states", "method": {"name": "r²SCAN+rVV10, with Löwdin's projections of the states", "program": "our DFT code", "known_error": "In our tests on 61 crystals, our DFT code and VASP agreed within 0.05 eV on a centre and 1 point on a share nine times in ten, but another choice of orbitals often changes a share by 10 to 60% of itself, and typically moves a centre by 0.1 eV, or by 0.3 for an early metal's d and 0.7 for a metal's p."}, "notes": ["Our DFT code projects the states on free atoms' orbitals, made orthogonal by Löwdin's method, and our own script averages over energy, so counts and shares are approximate.", "A shell's centre is the mean energy of the middle 80% of its filled states, over all its element's atoms, and its marks are the means around their 10% and 90% points. Its count includes its share of the bonds, so a formally empty shell has one too.", "Energies are from the valence-band top, and states are counted down to −17 eV. A shell may have gaps between its marks, so its centre is a mean and needn't be a level. Weight in a distant band can pull a mark far out, and the centre too.", "The shares of the highest filled and the lowest empty state are means over any states that are degenerate with them. Those within 0.3 eV can differ, since a flatter band nearby can outweigh that state.", "The rest of the states lies in shells that aren't named, such as most elements' outer s, or in no orbital, as between the atoms. Most metals' empty p shells aren't projected on, so their neighbours' counts and shares take in part of that weight.", "The empty d shell of Sr is projected on for the shares, and not for the counts.", "The d shell of Sr is wide enough to take in part of the neighbours' states, so its weight in the filled states can be too high.", "These states are calculated without spin–orbit coupling, which would split I 5p.", "The remaining notes are on the crystal's structure and ground state.", "The gap in r²SCAN+rVV10 is typically 20 to 30% too narrow, by our tests."], "structure": {"cell": {"a": 4.588, "c": 23.304}, "sites": [["Sr", "6c", 0, 0, 0.2667], ["As", "3a", 0, 0, 0], ["I", "3b", 0, 0, 0.5]], "relaxed_in": "r²SCAN+rVV10", "starting_structure": "a calculated one, made by putting other elements into a structure from the Materials Project or the Crystallography Open Database and relaxing it with the learned potential PET-OMat"}, "values": {"filled_shells": {"As 4s": {"electrons_per_atom": 1.8, "centre_eV": -8.67, "lower_mark_eV": -8.8, "upper_mark_eV": -8.6}, "As 4p": {"electrons_per_atom": 5.0, "centre_eV": -0.56, "lower_mark_eV": -1.2, "upper_mark_eV": -0.1}, "I 5p": {"electrons_per_atom": 5.7, "centre_eV": -3.75, "lower_mark_eV": -4.3, "upper_mark_eV": -3.2}}, "shares_within_0.3_eV_of_the_valence_band_top_percent": {"As 4p": 71, "Sr 4d": 26, "I 5p": 1, "the rest": 2}, "shares_within_0.3_eV_of_the_conduction_band_bottom_percent": {"Sr 4d": 93, "As 4p": 1, "I 5p": 1, "the rest": 5}, "shares_of_the_highest_filled_state_percent": {"As 4p": 68, "Sr 4d": 27, "I 5p": 4, "the rest": 1}, "shares_of_the_lowest_empty_state_percent": {"Sr 4d": 95, "the rest": 5}}, "ground_state": {"method": "r²SCAN+rVV10", "program": "our DFT code", "energy_above_hull_meV_per_atom": 0, "magnetic_order": "none"}, "run_times": {"this_property": ["Our DFT code, r²SCAN+rVV10 single point with density of states, 2 runs (4 atoms, 7×7×7 k-mesh, 14×14×14 k-mesh for the density of states): 6 to 8 s each on 16 vCPUs (AMD EPYC).", "Of these, the runs added for the analysis of the shells (methods run: r²SCAN+rVV10) used 96 vCPU-seconds.", "Of these, the runs added for the analysis of the band edges (methods run: r²SCAN+rVV10) used 2.1 vCPU-minutes.", "A calculation may also rest on runs that weren't added for it."]}}